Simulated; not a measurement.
{"formula": "BaNiPdAs2", "space_group": "I-4m2", "property": "electric field gradients and quadrupole couplings", "method": {"name": "r²SCAN", "program": "our DFT code", "known_error": "In our tests on 74 crystals, 83 quadrupole couplings of various elements lay typically 10% from the measured ones, and within 25% four times in five, though small ones can be far off."}, "notes": ["The gradients are for atoms at rest. Vzz is the tensor's principal value of largest size. A coupling is the size of eQVzz/h, for the isotope's tabulated quadrupole moment Q (Stone, IAEA, INDC(NDS)-0833, 2021).", "The gradient at Ni is less sure than the known error says. In our repeats of gradients over 0.3 × 10²¹ V/m² that passed our other checks, our DFT code's and VASP's sizes differed by over a quarter at 17 of 48 sites of Ni and 12 of 44 of Ir, against 4% of all others."], "caution": "Some of these results are doubtful; see the notes after them.", "values": {"sites": {"Ba": {"Vzz_1e21_V_per_m2": -3.63, "asymmetry": 0.0, "isotope": "137Ba", "quadrupole_coupling_size_MHz": 20.7, "highest_NQR_line_MHz": 10.4}, "Ni": {"Vzz_1e21_V_per_m2": 0.38, "asymmetry": 0.0, "isotope": "61Ni", "quadrupole_coupling_size_MHz": 1.48, "highest_NQR_line_MHz": 0.738}, "Pd": {"Vzz_1e21_V_per_m2": null}, "As": {"Vzz_1e21_V_per_m2": 4.81, "asymmetry": 0.81, "Vzz_axis": "along c", "isotope": "75As", "quadrupole_coupling_size_MHz": 36.2, "highest_NQR_line_MHz": 20.0}}}, "structure": {"cell": {"a": 4.264, "c": 11.798}, "sites": [["Ba", "2a", 0, 0, 0], ["Ni", "2c", 0, 0.5, 0.25], ["Pd", "2d", 0, 0.5, 0.75], ["As", "4e", 0, 0, 0.3498]], "relaxed_in": "r²SCAN", "starting_structure": "a calculated one from the Alexandria database"}, "ground_state": {"method": "r²SCAN", "program": "our DFT code", "energy_above_hull_meV_per_atom": 57, "magnetic_order": "none"}, "notes_on_the_results": {"notes": ["In 10²¹ V/m², Vzz comes out as +4.58 (asymmetry 0.00) at Pd. That isn't given as a value, since it's what is left of large parts that cancel, on which our codes have disagreed.", "By Löwdin's projections, As's p orbital along the axis of Vzz holds 1.20 electrons, and the two across it 1.27 each on average. These counts move charge from anions to cations, so they compare only between sites with like neighbours, and to about 0.03 electron. In our tests an imbalance of under 0.2 electron followed the gradient poorly.", "At Ba and Ni, a coarser mesh of k-points may change the gradient by up to a quarter, or by 0.04 × 10²¹ V/m² where it is small.", "Where the asymmetry is near 1, Vzz's sign and axis say little."]}, "run_times": {"this_property": ["Our DFT code, r²SCAN single point with electric field gradients, 2 runs (5 atoms): 52 s (1,728 k-points) and 74 s (4,000 k-points) on 4 vCPUs (Intel Xeon).", "Our DFT code, r²SCAN single point (5 atoms, 864 k-points): 30 s on 4 vCPUs (Intel Xeon).", "Together these used 10 vCPU-minutes."]}}